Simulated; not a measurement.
{"formula": "Sr3CaMn2FeO10", "space_group": "I4mm", "property": "magnetic moments under pressure", "method": {"name": "r²SCAN+U (U = 1.7 eV on Mn and 2.5 eV on Fe), from cells of slightly less and more volume with the shape and atoms relaxed, at 0 K", "program": "dft", "known_error": "In our tests of r²SCAN on three strongly magnetic metals, the net moment's fall with pressure was within 12% of the measured one in two of them, but three times too small in YFe₂, and in 29 crystals whose d ln m/d ln V was 1 or more, another meta-GGA found no magnetic order in half, and typically differed by a factor of two in the rest."}, "notes": ["The remaining notes are on the crystal's structure and ground state.", "r²SCAN+U can choose the wrong magnetic order, or give one to a crystal that really has none."], "caution": "The crystal's structure or ground state is in some doubt; see the notes after the results.", "values": {"log_moment_slope_with_log_volume": 0.42, "hydrostatic_bulk_modulus_GPa": 154}, "structure": {"cell": {"a": 3.802, "c": 27.574}, "sites": [["Sr", "2a", 0, 0, 0], ["Sr", "2a", 0, 0, 0.134], ["Sr", "2a", 0, 0, 0.4023], ["Ca", "2a", 0, 0, 0.2701], ["Mn", "2a", 0, 0, 0.5624], ["Mn", "2a", 0, 0, 0.8401], ["Fe", "2a", 0, 0, 0.7032], ["O", "2a", 0, 0, 0.4935], ["O", "2a", 0, 0, 0.6334], ["O", "2a", 0, 0, 0.7714], ["O", "2a", 0, 0, 0.909], ["O", "4b", 0, 0.5, 0.0639], ["O", "4b", 0, 0.5, 0.2044], ["O", "4b", 0, 0.5, 0.3377]], "relaxed_in": "r²SCAN+U (U = 1.7 eV on Mn and 2.5 eV on Fe)", "starting_structure": "a calculated one from the Materials Project"}, "ground_state": {"method": "r²SCAN+U", "program": "dft", "energy_above_hull_meV_per_atom": 41, "magnetic_order": "ferromagnetic", "kind_of_order_is_decided_in_this_method": false}, "notes_on_the_results": {"notes": ["With 2% less and more volume (steps of 0.02 in ln V), and the shape and atoms relaxed, in the same magnetic order, the pressure changes by +3.23 and −2.91 GPa, which is a bulk modulus of 154 GPa. Each 1% of volume changes a by 0.32% and c by 0.36%.", "The integral of the spin density's size, which is 0.65 μB per atom, changes by −0.80% when squeezed and by +0.86% when stretched, so d ln m/d ln V is 0.42. The net moment doesn't change.", "The remaining notes are on the crystal's structure and ground state.", "Another structure of this formula, one from the Materials Project in space group I4mm too but with its atoms arranged differently, lies 13 meV per atom below the crystal.", "The magnetic order is undecided, since the lowest states are too close to rank with confidence.", "The Fe ions lie on a symmetry axis and, by a rough count from the net moment, may have their d level partly filled, and no run started from a Jahn–Teller distortion that alternates from ion to ion. So r²SCAN+U could have missed a gap that needs such a distortion, or an order of the orbitals or charges.", "The crystal comes out as a metal with its U, which suits insulators: a U favours moments, and an order of charges or orbitals that would open a gap can be missed."]}, "run_times": {"this_property": ["r²SCAN+U relaxation in a fixed cell, 5 runs (17 atoms, 484 k-points, spin-polarised): from 26 s (3 steps) to 1.9 min (5 steps) on 16 vCPUs, summing to 4.0 min."]}}